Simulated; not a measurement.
{"formula": "BaMgPt", "space_group": "P4/nmm", "property": "relaxed structure and formation energy", "method": {"name": "r²SCAN", "program": "our DFT code", "known_error": "On alloys and other crystals with few anions or none in our tests, it missed measured formation enthalpies by 0.05 eV per atom and volumes by 1.5% on average. Its competing phases and elements may have used one too. Put on one zero, their energies agreed within 0.13 meV per atom in nine of ten, but about one magnetic run in fifty ended in another state."}, "notes": ["A learned potential took the relaxation's first steps, and DFT finished it. No distortion of lower symmetry was looked for, except any that an order of spins or orbitals brings, so the crystal may be unstable against one.", "The values with spin–orbit coupling rest on a further run, with no atom moved. All the others leave it out. In our tests on six compounds, our DFT code and VASP differed by 0.01 eV per atom on average in the coupling's effect on the formation energy.", "The hull is built from a list of measured and predicted phases of these elements, in the same method. Most of those were relaxed by a learned potential and then loosely by DFT, which in a few left the potential's cell as it was.", "In our tests the cohesive energies of 22 transition metals missed by 0.4 eV per atom on average, and a compound carries its elements' errors in proportion.", "The states at the Fermi level are averaged over about 0.1 eV.", "The formation energy is relative to bcc Ba, hcp Mg and fcc Pt."], "values": {"formation_energy_eV_per_atom": -0.753, "energy_above_hull_meV_per_atom": 0, "cohesive_energy_eV_per_atom": 3.9, "band_gap_eV": 0.0, "states_at_fermi_level_per_eV_per_atom": 0.28, "unenhanced_sommerfeld_coefficient_mJ_per_K2_per_mol_of_atoms": 0.66, "density_g_per_cm3": 7.26, "volume_Å3_per_atom": 27.18, "magnetic_order": "none", "formation_energy_with_spin_orbit_eV_per_atom": -0.72, "band_gap_with_spin_orbit_eV": 0.0, "states_at_fermi_level_with_spin_orbit_per_eV_per_atom": 0.27, "dimensions_of_bonding": 3, "is_polar": false, "nearest_neighbours_Å": {"Mg–Pt": 2.74, "Ba–Pt": 3.35}, "neighbours": {"Ba": "5 Pt (4 at 3.35 and 1 at 3.93 Å), 4 Mg at 3.58 Å and 4 Ba at 4.15 Å", "Mg": "4 Pt at 2.74 Å, 4 Mg at 3.12 Å and 4 Ba at 3.58 Å [distorted cuboctahedron]", "Pt": "4 Mg at 2.74 Å and 5 Ba (4 at 3.35 and 1 at 3.93 Å)"}, "lowest_mixture_of_other_formulas": [{"formula": "Ba2Mg12Pt7", "space_group": "P-6", "share_of_atoms": 0.583, "formation_energy_eV_per_atom": -0.741, "structure_is_from": "Alexandria"}, {"formula": "Ba2Pt", "space_group": "R-3m", "share_of_atoms": 0.417, "formation_energy_eV_per_atom": -0.723, "structure_is_from": "Alexandria"}], "energy_above_that_mixture_meV_per_atom": -20}, "structure": {"origin_choice": 2, "cell": {"a": 4.417, "c": 8.36}, "sites": [["Ba", "2c", 0.25, 0.25, 0.337], ["Mg", "2a", 0.75, 0.25, 0], ["Pt", "2c", 0.25, 0.25, 0.8069]], "relaxed_in": "r²SCAN", "before_relaxation": {"source": "a calculated one from the Open Quantum Materials Database", "space_group": "P4/nmm", "origin_choice": 2, "cell": {"a": 4.47, "c": 8.228}, "sites": [["Ba", "2c", 0.25, 0.25, 0.3393], ["Mg", "2a", 0.75, 0.25, 0], ["Pt", "2c", 0.25, 0.25, 0.8048]]}}, "notes_on_the_results": {"notes": ["Another structure of this formula, one built by analogy with a form of SrMgPt, in space group Pnma, lies 29 meV per atom above the crystal.", "The relaxed crystal is itself among the listed phases, one from OQMD.", "No lower state came from starting with parallel spins.", "Its electrons could fill whole bands, but these overlap the next by at least 1.53 eV."]}, "run_times": {"relaxation_and_ground_state": ["The learned potential PET-MAD, first guess at the structure, which DFT may not use (6 atoms): 9 s on 4 vCPUs (Intel Xeon).", "Our DFT code, r²SCAN single point, 5 runs (6 atoms): from 6 s (192 k-points, light settings) to 16 s (192 k-points, spin-polarised, light settings) on 4 vCPUs (AMD EPYC), summing to 56 s.", "Our DFT code, r²SCAN relaxation (6 atoms, 216 k-points, 5 steps): 18 s on 4 vCPUs (AMD EPYC).", "Our DFT code, r²SCAN single point with band energies (6 atoms, 294 k-points, bands at 144 k-points): 17 s on 4 vCPUs (AMD EPYC).", "Our DFT code, r²SCAN single point with density of states (6 atoms, 128 k-points, 1,024-point k-mesh for the density of states): 24 s on 4 vCPUs (AMD EPYC).", "Our DFT code, r²SCAN+SOC single point with density of states (6 atoms, 128 k-points, 1,024-point k-mesh for the density of states): 15 s on 16 vCPUs (AMD EPYC).", "Together these used 12 vCPU-minutes."]}}